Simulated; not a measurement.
{"formula": "Th2OsInPb", "space_group": "P2_1/m", "property": "relaxed structure and formation energy", "method": {"name": "r²SCAN", "program": "our DFT code", "known_error": "On alloys and other crystals with few anions or none in our tests, it missed measured formation enthalpies by 0.05 eV per atom and volumes by 1.5% on average. Its competing phases and elements may have used any of our builds. Put on one zero, their energies agreed within 0.13 meV per atom in nine of ten, but about one magnetic run in fifty ended in another state."}, "notes": ["A learned potential took the relaxation's first steps, and DFT finished it. No distortion of lower symmetry was looked for, except any that an order of spins or orbitals brings, so the crystal may be unstable against one.", "The values with spin–orbit coupling rest on a further run, with no atom moved. All the others leave it out. In our tests on ThN and ThTe, the coupling raised the formation energy by 0.01 eV per atom in our DFT code, but by 0.06 and 0.03 in VASP.", "The hull is built from a list of measured and predicted phases of these elements, in the same method. Most of those were relaxed by a learned potential and then loosely by DFT, which in a few left the potential's cell as it was.", "In our tests the cohesive energies of 22 transition metals missed by 0.4 eV per atom on average, and a compound carries its elements' errors in proportion.", "In our tests the cohesive energies of Th to Cm missed by up to 1 eV per atom.", "Without spin–orbit coupling, which lowers free atoms of Tl, Pb, Bi and Po, the cohesive energy is too high.", "The states at the Fermi level are averaged over about 0.1 eV.", "A label such as Th1 counts that element's sites, in the structure's order.", "Our list of phases has no other structure of this formula, so none was compared.", "Thorium has no stable isotope, so this crystal is radioactive."], "structure": {"cell": {"a": 8.028, "b": 4.244, "c": 8.984, "beta": 115.22}, "sites": [["Th", "2e", 0.0463, 0.25, 0.1917], ["Th", "2e", 0.5649, 0.25, 0.8578], ["Os", "2e", 0.2194, 0.25, 0.9488], ["In", "2e", 0.1224, 0.25, 0.6079], ["Pb", "2e", 0.6466, 0.25, 0.4876]], "relaxed_in": "r²SCAN", "before_relaxation": {"source": "a calculated one from the Alexandria database", "space_group": "P2_1/m", "cell": {"a": 8.031, "b": 4.251, "c": 9.023, "beta": 115}, "sites": [["Th", "2e", 0.0491, 0.25, 0.1906], ["Th", "2e", 0.5646, 0.25, 0.8583], ["Os", "2e", 0.2192, 0.25, 0.9485], ["In", "2e", 0.1223, 0.25, 0.6084], ["Pb", "2e", 0.6455, 0.25, 0.488]]}}, "values": {"formation_energy_eV_per_atom": -0.412, "energy_above_hull_meV_per_atom": 7, "cohesive_energy_eV_per_atom": 5.46, "band_gap_eV": 0.0, "states_at_fermi_level_per_eV_per_atom": 0.61, "unenhanced_sommerfeld_coefficient_mJ_per_K2_per_mol_of_atoms": 1.43, "density_g_per_cm3": 11.71, "volume_Å3_per_atom": 27.69, "magnetic_order": "none", "formation_energy_with_spin_orbit_eV_per_atom": -0.416, "band_gap_with_spin_orbit_eV": 0.0, "states_at_fermi_level_with_spin_orbit_per_eV_per_atom": 0.58, "dimensions_of_bonding": 3, "is_polar": false, "nearest_neighbours_Å": {"Os–In": 2.82, "Th–Os": 2.82, "In–Pb": 3.17}, "neighbours": {"Th1": "3 Os (2 at 2.89 and 1 at 3.05 Å), 3 In (2 at 3.41 and 1 at 3.52 Å), 2 Pb at 3.58 Å and 5 Th (1 at 3.75, 2 at 3.84 and 2 at 3.95 Å)", "Th2": "3 Os (2 at 2.82 and 1 at 3.21 Å, the nearest two 98° apart), 1 In at 3.30 Å, 3 Pb (2 at 3.54 and 1 at 3.65 Å) and 5 Th (1 at 3.75, 2 at 3.79 and 2 at 3.95 Å)", "Os": "1 In at 2.82 Å and 6 Th at 2.82 to 3.21 Å", "In": "1 Os at 2.82 Å, 2 In at 2.98 Å, 3 Pb (2 at 3.17 and 1 at 3.50 Å) and 4 Th (1 at 3.30, 2 at 3.41 and 1 at 3.52 Å)", "Pb": "3 In (2 at 3.17 and 1 at 3.50 Å), 2 Pb at 3.25 Å and 5 Th (2 at 3.54, 2 at 3.58 and 1 at 3.65 Å)"}, "lowest_mixture_of_other_formulas": [{"formula": "ThOsIn", "space_group": "Pnma", "share_of_atoms": 0.6, "formation_energy_eV_per_atom": -0.375, "structure_is_from": "our own calculations"}, {"formula": "ThPb", "space_group": "Fm-3m", "share_of_atoms": 0.4, "formation_energy_eV_per_atom": -0.485, "structure_is_by_analogy": true}], "energy_above_that_mixture_meV_per_atom": 7}, "notes_on_the_results": {"notes": ["The formation energy is relative to fcc Th, hcp Os, tetragonal In and fcc Pb.", "No lower state came from starting with parallel or opposed spins."]}, "run_times": {"relaxation_and_ground_state": ["The learned potential PET-MAD, first guess at the structure, which DFT may not use (10 atoms): 12 s on 4 vCPUs (AMD EPYC).", "Our DFT code, r²SCAN single point, 4 runs (10 atoms): from 15 s (120 k-points, light settings) to 25 s (36 k-points, spin-polarised) on 4 vCPUs (Intel Xeon), summing to 73 s.", "Our DFT code, r²SCAN single point, 9 runs: from 12 s (10 atoms, 120 k-points, spin-polarised, light settings) to 47 s (20 atoms, 70 k-points, spin-polarised, light settings) on 16 vCPUs (Intel Xeon), summing to 3.5 min.", "Our DFT code, r²SCAN relaxation (10 atoms, 144 k-points, 5 steps): 25 s on 16 vCPUs (Intel Xeon).", "Our DFT code, r²SCAN single point with band energies (10 atoms, 180 k-points, bands at 251 k-points): 49 s on 16 vCPUs (Intel Xeon).", "Our DFT code, r²SCAN single point with density of states (10 atoms, 80 k-points, 640-point k-mesh for the density of states): 20 s on 16 vCPUs (Intel Xeon).", "Our DFT code, r²SCAN+SOC single point with density of states (10 atoms, 80 k-points, 640-point k-mesh for the density of states): 64 s on 16 vCPUs (Intel Xeon).", "Together these used 1.7 vCPU-hours."]}}